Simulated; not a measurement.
{"material": "amorphous GeO₂ on Si", "family": "amorphous insulators on silicon, germanium and other cubic channels", "design": {"channel": "Si", "host": "Ge", "guest": null, "share": 0.5, "nitrogen": 0}, "what": "one periodic stack of amorphous GeO₂ and Si(001), with two interfaces", "formula": "Ge42O100Si88", "method": "A stack is periodic, with two abrupt interfaces on Si(001), and has no native oxide, interlayer, hydrogen or fixed charge. The insulator has just enough extra anions to take the electrons of the faces' cut bonds. The insulator was melted and quenched between the faces by the learned potential PET-MAD, with every mass set to 25 u, under restraints that keep the channel whole, its back bonds free of anions, the anions apart and the film unpolarised. Then r²SCAN relaxed it for up to about eight steps at one k-point, with the channel's inner planes held, and lined up the two sides by the potentials at their atoms. The insulator's edges are medians over 6 cells of the glass alone, which PET-MAD quenched and r²SCAN relaxed. They are from PBE0 with 1/ε∞ of exact exchange, in one snapshot of PET-MAD's zero-point and 300 K vibrations. The channel's edges are HSE06's at r²SCAN's lattice, with the valence edge raised as spin–orbit coupling raises r²SCAN's. The code is our DFT code, but for the channel's lattice and spin–orbit shift and the glass's ε∞, which are VASP's.", "check_against_measurements": {"summary": "This method failed its check, against internal photoemission from one group on 12 channels and photoemission from seven groups on silicon. Between channels, a change in the insulator's conduction edge over the channel's valence edge was 0.68 eV off (root mean square), where 0.5 was allowed and predicting no change gives 0.70. A change of insulator was 0.69 eV off for electrons, against 0.64, and 0.87 for holes, against 0.92. Without silica, both were about twice as far off as predicting no change. Against internal photoemission, the conduction edges of insulators other than silica lay 0.5 eV too low on silicon, on average, and 0.5 eV too high on germanium. Barriers for holes were 0.7 eV too high on average, and Al₂O₃'s and HfO₂'s on silicon 0.9 to 2.3 eV too high. Nine of the alloy channels weren't compared, SiGe among them. The channel's gap, which the barrier for electrons subtracts, is unchecked, as are the density, the permittivity and the bonds.", "properties": {}}, "caveats": ["The potential feels no long-range field, and it sets where the ions near the interface end up, and so the interface's dipole. Melting eight pairs again in r²SCAN moved their mean barriers by up to 0.7 eV, and the standard errors leave that out.", "A stack has a gap if r²SCAN gives it over 0.3 eV at its one k-point. The others are averaged in, and the mean is unsound if they are the majority.", "By our own rule, a cell is partly crystallised if its cations' strongest Bragg peak is over half a perfect crystal's. Glassy ones have 0.15 to 0.4 of it, and some lie between.", "The hybrid's gaps of these glasses can miss those of real films by about 2 eV either way. Silica's is 9.9 eV against a measured 8.9 (Afanas'ev and Stesmans, 2000)."], "this_stack": {"electron_barrier_ev": 0.474, "hole_barrier_ev": 5.053, "r2scan_gap_at_one_k_point_ev": 0.708}, "mean_of_all_stacks": {"electron_barrier_ev": null, "hole_barrier_ev": null, "percent_with_a_gap": 20.0}, "partly_crystallised": false, "strongest_bragg_peak_of_the_cations": 0.186, "mean_atom_of_the_channel_faces": {"bonds_to_insulator_anions": 2.125, "bonds_to_insulator_cations": 0.0, "bonds_along_the_face": 0.0, "share_with_under_four_bonds": 0.0}, "largest_force_left_ev_angstrom": 0.113, "quench_ps": 15.0, "structure_from_learned_potential": {"lattice_angstrom": [[10.88, 0.0, 0.0], [0.0, 10.88, 0.0], [0.0, 0.0, 33.026]], "sites_fractional": [["Si", 0.9927, 0.0344, 0.412], ["Si", 0.2329, 0.1812, 0.4243], ["Si", 0.9898, 0.4828, 0.4139], ["Si", 0.2708, 0.7681, 0.4094], ["Si", 0.4179, 0.0029, 0.4273], ["Si", 0.7729, 0.2854, 0.4109], ["Si", 0.5159, 0.5461, 0.4172], ["Si", 0.7545, 0.7177, 0.4143], ["Si", 0.1352, 0.3708, 0.3745], ["Si", 0.3738, 0.1271, 0.37], ["Si", 0.115, 0.8812, 0.3755], ["Si", 0.378, 0.6299, 0.3686], ["Si", 0.616, 0.3867, 0.3758], ["Si", 0.8696, 0.1402, 0.3672], ["Si", 0.6469, 0.865, 0.3724], ["Si", 0.8817, 0.6168, 0.3679], ["Si", 0.007, 0.2588, 0.3295], ["Si", 0.2461, 0.9976, 0.3307], ["Si", 0.0021, 0.7535, 0.3304], ["Si", 0.2506, 0.4982, 0.3307], ["Si", 0.5017, 0.2555, 0.3315], ["Si", 0.7507, 0.0019, 0.3299], ["Si", 0.5082, 0.7557, 0.33], ["Si", 0.7457, 0.4975, 0.3296], ["Si", 0.125, 0.125, 0.2882], ["Si", 0.375, 0.375, 0.2882], ["Si", 0.125, 0.625, 0.2882], ["Si", 0.375, 0.875, 0.2882], ["Si", 0.625, 0.125, 0.2882], ["Si", 0.875, 0.375, 0.2882], ["Si", 0.625, 0.625, 0.2882], ["Si", 0.875, 0.875, 0.2882], ["Si", 0.0, 0.0, 0.2471], ["Si", 0.25, 0.25, 0.2471], ["Si", 0.0, 0.5, 0.2471], ["Si", 0.25, 0.75, 0.2471], ["Si", 0.5, 0.0, 0.2471], ["Si", 0.75, 0.25, 0.2471], ["Si", 0.5, 0.5, 0.2471], ["Si", 0.75, 0.75, 0.2471], ["Si", 0.125, 0.375, 0.2059], ["Si", 0.375, 0.125, 0.2059], ["Si", 0.125, 0.875, 0.2059], ["Si", 0.375, 0.625, 0.2059], ["Si", 0.625, 0.375, 0.2059], ["Si", 0.875, 0.125, 0.2059], ["Si", 0.625, 0.875, 0.2059], ["Si", 0.875, 0.625, 0.2059], ["Si", 0.0, 0.25, 0.1647], ["Si", 0.25, 0.0, 0.1647], ["Si", 0.0, 0.75, 0.1647], ["Si", 0.25, 0.5, 0.1647], ["Si", 0.5, 0.25, 0.1647], ["Si", 0.75, 0.0, 0.1647], ["Si", 0.5, 0.75, 0.1647], ["Si", 0.75, 0.5, 0.1647], ["Si", 0.125, 0.125, 0.1235], ["Si", 0.375, 0.375, 0.1235], ["Si", 0.125, 0.625, 0.1235], ["Si", 0.375, 0.875, 0.1235], ["Si", 0.625, 0.125, 0.1235], ["Si", 0.875, 0.375, 0.1235], ["Si", 0.625, 0.625, 0.1235], ["Si", 0.875, 0.875, 0.1235], ["Si", 0.9998, 0.0031, 0.0835], ["Si", 0.2473, 0.2501, 0.0821], ["Si", 0.0033, 0.499, 0.0816], ["Si", 0.2524, 0.7446, 0.082], ["Si", 0.5012, 0.0023, 0.0822], ["Si", 0.7498, 0.2471, 0.0831], ["Si", 0.4959, 0.5066, 0.0819], ["Si", 0.7492, 0.7488, 0.0806], ["Si", 0.1269, 0.3743, 0.0392], ["Si", 0.3744, 0.1273, 0.0417], ["Si", 0.1275, 0.8772, 0.045], ["Si", 0.3697, 0.6221, 0.0363], ["Si", 0.6241, 0.3765, 0.0451], ["Si", 0.877, 0.126, 0.0414], ["Si", 0.6241, 0.8798, 0.0397], ["Si", 0.879, 0.6213, 0.0398], ["Si", 0.9777, 0.2705, 0.9994], ["Si", 0.2639, 0.9837, 0.0027], ["Si", 0.9902, 0.7724, 0.0035], ["Si", 0.2654, 0.4696, 0.9927], ["Si", 0.4835, 0.2737, 0.0034], ["Si", 0.7789, 0.9792, 1.0], ["Si", 0.4742, 0.7801, 0.9998], ["Si", 0.7665, 0.4732, 0.0026], ["O", 0.4181, 0.6726, 0.6633], ["Ge", 0.8147, 0.0608, 0.906], ["O", 0.6872, 0.0386, 0.7006], ["O", 0.186, 0.495, 0.9531], ["Ge", 0.5571, 0.9002, 0.5001], ["O", 0.3795, 0.3704, 0.9868], ["Ge", 0.6761, 0.5003, 0.9121], ["O", 0.7099, 0.856, 0.4945], ["O", 0.1228, 0.8333, 0.8773], ["Ge", 0.8265, 0.9676, 0.4936], ["O", 0.8694, 0.3707, 0.989], ["Ge", 0.2936, 0.2436, 0.7178], ["O", 0.9129, 0.0498, 0.6546], ["O", 0.3879, 0.8607, 0.4168], ["O", 0.7859, 0.7914, 0.5836], ["O", 0.7248, 0.2379, 0.4548], ["Ge", 0.2578, 0.4802, 0.5572], ["O", 0.027, 0.8879, 0.6009], ["O", 0.1825, 0.1264, 0.8855], ["Ge", 0.2302, 0.619, 0.8016], ["O", 0.5697, 0.3839, 0.9029], ["Ge", 0.3581, 0.0957, 0.7893], ["O", 0.8738, 0.8641, 0.9955], ["O", 0.1032, 0.4161, 0.5624], ["O", 0.4417, 0.5383, 0.4609], ["Ge", 0.9261, 0.5723, 0.8762], ["Ge", 0.9334, 0.8195, 0.5635], ["Ge", 0.9423, 0.5571, 0.7789], ["O", 0.1013, 0.5392, 0.7837], ["Ge", 0.9654, 0.1263, 0.8287], ["O", 0.9512, 0.8178, 0.8114], ["O", 0.5672, 0.2137, 0.9679], ["Ge", 0.8668, 0.8201, 0.7658], ["Ge", 0.4975, 0.6446, 0.7727], ["O", 0.8932, 0.4269, 0.7522], ["Ge", 0.9895, 0.5164, 0.6061], ["O", 0.5006, 0.0687, 0.7645], ["O", 0.9114, 0.922, 0.728], ["O", 0.4145, 0.1455, 0.5154], ["O", 0.4051, 0.9282, 0.6486], ["O", 0.2729, 0.3632, 0.893], ["Ge", 0.2367, 0.52, 0.8976], ["O", 0.2943, 0.0596, 0.4487], ["O", 0.5689, 0.7134, 0.7304], ["O", 0.5711, 0.4989, 0.7774], ["O", 0.0007, 0.1655, 0.5889], ["O", 0.8737, 0.5675, 0.8263], ["Ge", 0.0096, 0.8132, 0.914], ["O", 0.1915, 0.5507, 0.681], ["O", 0.5369, 0.7437, 0.9574], ["Ge", 0.1356, 0.3992, 0.676], ["Ge", 0.7303, 0.9635, 0.8268], ["Ge", 0.916, 0.6312, 0.4879], ["O", 0.4311, 0.8334, 0.8862], ["O", 0.5564, 0.4766, 0.691], ["O", 0.6111, 0.6286, 0.8888], ["O", 0.7008, 0.169, 0.8921], ["O", 0.1795, 0.0618, 0.6463], ["Ge", 0.7769, 0.243, 0.5046], ["Ge", 0.5606, 0.6359, 0.6841], ["O", 0.2785, 0.6172, 0.5307], ["Ge", 0.2996, 0.251, 0.506], ["O", 0.6819, 0.3348, 0.5345], ["Ge", 0.3418, 0.0755, 0.644], ["O", 0.8954, 0.9946, 0.4472], ["O", 0.6771, 0.6837, 0.6516], ["O", 0.9459, 0.9301, 0.5258], ["O", 0.9795, 0.973, 0.9275], ["Ge", 0.9796, 0.2931, 0.7529], ["O", 0.1986, 0.7782, 0.798], ["O", 0.5776, 0.9906, 0.8387], ["O", 0.0866, 0.0253, 0.8169], ["O", 0.2928, 0.5739, 0.8473], ["O", 0.2426, 0.7101, 0.4545], ["O", 0.5116, 0.7663, 0.5897], ["O", 0.6876, 0.5246, 0.9648], ["O", 0.797, 0.932, 0.8744], ["O", 0.3587, 0.6032, 0.9227], ["O", 0.6428, 0.5662, 0.5735], ["O", 0.509, 0.7407, 0.8141], ["O", 0.724, 0.8576, 0.7869], ["O", 0.0879, 0.1409, 0.4282], ["O", 0.3434, 0.6083, 0.7637], ["Ge", 0.4632, 0.8779, 0.8367], ["O", 0.3435, 0.2199, 0.8225], ["Ge", 0.36, 0.6561, 0.4865], ["O", 0.2004, 0.0387, 0.9627], ["O", 0.2706, 0.2925, 0.4559], ["Ge", 0.3748, 0.8322, 0.6064], ["O", 0.4208, 0.1432, 0.6892], ["O", 0.2604, 0.2961, 0.6683], ["O", 0.6368, 0.6322, 0.4274], ["O", 0.3165, 0.9377, 0.57], ["O", 0.5548, 0.976, 0.547], ["O", 0.0216, 0.5474, 0.4581], ["O", 0.081, 0.552, 0.883], ["Ge", 0.093, 0.0972, 0.9277], ["O", 0.8978, 0.1818, 0.728], ["Ge", 0.5703, 0.2277, 0.9147], ["O", 0.9327, 0.2855, 0.5117], ["O", 0.3869, 0.3425, 0.7454], ["Ge", 0.8514, 0.0501, 0.7028], ["O", 0.0609, 0.7517, 0.9602], ["O", 0.0124, 0.2598, 0.8038], ["O", 0.8211, 0.086, 0.8083], ["O", 0.4091, 0.151, 0.6025], ["Ge", 0.0979, 0.8673, 0.8256], ["O", 0.367, 0.8817, 0.9904], ["O", 0.891, 0.7158, 0.8993], ["Ge", 0.309, 0.2221, 0.8743], ["O", 0.8799, 0.3844, 0.4228], ["O", 0.2461, 0.737, 0.614], ["O", 0.7553, 0.0348, 0.9552], ["O", 0.5321, 0.9987, 0.4587], ["O", 0.0233, 0.2132, 0.9564], ["O", 0.7954, 0.5369, 0.5033], ["O", 0.4619, 0.7718, 0.5012], ["Ge", 0.4216, 0.0574, 0.5588], ["Ge", 0.6575, 0.7062, 0.599], ["Ge", 0.7507, 0.4729, 0.5498], ["Ge", 0.0427, 0.262, 0.5493], ["O", 0.9415, 0.1473, 0.8819], ["O", 0.3519, 0.3783, 0.5325], ["O", 0.8269, 0.4655, 0.8987], ["O", 0.0118, 0.3904, 0.6447], ["O", 0.3026, 0.4873, 0.6079], ["O", 0.8547, 0.7347, 0.4517], ["O", 0.1203, 0.3283, 0.7259], ["O", 0.865, 0.4308, 0.5839], ["O", 0.9796, 0.6881, 0.5339], ["O", 0.8833, 0.672, 0.747], ["O", 0.4344, 0.1575, 0.8998], ["O", 0.2497, 0.1229, 0.75], ["O", 0.1695, 0.1872, 0.5287], ["O", 0.6277, 0.2688, 0.731], ["Ge", 0.2867, 0.608, 0.6426], ["Ge", 0.4795, 0.6982, 0.9097], ["Ge", 0.0361, 0.0398, 0.6205], ["O", 0.3374, 0.962, 0.818], ["Ge", 0.5656, 0.1247, 0.7199], ["Ge", 0.5368, 0.3999, 0.737], ["O", 0.7597, 0.0916, 0.5187]]}, "structure_after_r2scan": {"lattice_angstrom": [[10.88, 0.0, 0.0], [0.0, 10.88, 0.0], [0.0, 0.0, 33.026]], "sites_fractional": [["Si", 0.9871, 0.0308, 0.4105], ["Si", 0.2258, 0.1782, 0.4221], ["Si", 0.9837, 0.4791, 0.4126], ["Si", 0.2655, 0.7641, 0.408], ["Si", 0.41, 0.9987, 0.426], ["Si", 0.7691, 0.2813, 0.4089], ["Si", 0.5115, 0.5436, 0.4154], ["Si", 0.7485, 0.7157, 0.4134], ["Si", 0.1336, 0.3679, 0.3745], ["Si", 0.3745, 0.1253, 0.3692], ["Si", 0.1114, 0.8796, 0.3754], ["Si", 0.3744, 0.6277, 0.3675], ["Si", 0.6126, 0.385, 0.3755], ["Si", 0.8657, 0.137, 0.366], ["Si", 0.6396, 0.8695, 0.3733], ["Si", 0.8789, 0.6166, 0.3672], ["Si", 0.0047, 0.2565, 0.3293], ["Si", 0.2448, 0.9962, 0.3308], ["Si", 0.001, 0.7522, 0.33], ["Si", 0.2485, 0.4952, 0.3303], ["Si", 0.5014, 0.2542, 0.3308], ["Si", 0.7477, 0.9989, 0.3293], ["Si", 0.5063, 0.7548, 0.3301], ["Si", 0.7435, 0.496, 0.3295], ["Si", 0.125, 0.125, 0.2882], ["Si", 0.375, 0.375, 0.2882], ["Si", 0.125, 0.625, 0.2882], ["Si", 0.375, 0.875, 0.2882], ["Si", 0.625, 0.125, 0.2882], ["Si", 0.875, 0.375, 0.2882], ["Si", 0.625, 0.625, 0.2882], ["Si", 0.875, 0.875, 0.2882], ["Si", 0.0, 0.0, 0.2471], ["Si", 0.25, 0.25, 0.2471], ["Si", 0.0, 0.5, 0.2471], ["Si", 0.25, 0.75, 0.2471], ["Si", 0.5, 0.0, 0.2471], ["Si", 0.75, 0.25, 0.2471], ["Si", 0.5, 0.5, 0.2471], ["Si", 0.75, 0.75, 0.2471], ["Si", 0.125, 0.375, 0.2059], ["Si", 0.375, 0.125, 0.2059], ["Si", 0.125, 0.875, 0.2059], ["Si", 0.375, 0.625, 0.2059], ["Si", 0.625, 0.375, 0.2059], ["Si", 0.875, 0.125, 0.2059], ["Si", 0.625, 0.875, 0.2059], ["Si", 0.875, 0.625, 0.2059], ["Si", 0.0, 0.25, 0.1647], ["Si", 0.25, 0.0, 0.1647], ["Si", 0.0, 0.75, 0.1647], ["Si", 0.25, 0.5, 0.1647], ["Si", 0.5, 0.25, 0.1647], ["Si", 0.75, 0.0, 0.1647], ["Si", 0.5, 0.75, 0.1647], ["Si", 0.75, 0.5, 0.1647], ["Si", 0.125, 0.125, 0.1235], ["Si", 0.375, 0.375, 0.1235], ["Si", 0.125, 0.625, 0.1235], ["Si", 0.375, 0.875, 0.1235], ["Si", 0.625, 0.125, 0.1235], ["Si", 0.875, 0.375, 0.1235], ["Si", 0.625, 0.625, 0.1235], ["Si", 0.875, 0.875, 0.1235], ["Si", 0.0005, 0.0023, 0.0836], ["Si", 0.2476, 0.2493, 0.0822], ["Si", 0.0041, 0.4979, 0.0815], ["Si", 0.2528, 0.7437, 0.0817], ["Si", 0.5034, 0.0006, 0.0822], ["Si", 0.7494, 0.2467, 0.0832], ["Si", 0.4959, 0.5055, 0.0816], ["Si", 0.751, 0.7481, 0.0807], ["Si", 0.1261, 0.3716, 0.0386], ["Si", 0.3756, 0.1257, 0.0422], ["Si", 0.1279, 0.8774, 0.0446], ["Si", 0.3688, 0.6194, 0.0354], ["Si", 0.6243, 0.3755, 0.0446], ["Si", 0.8756, 0.1234, 0.0417], ["Si", 0.6266, 0.8779, 0.0392], ["Si", 0.8795, 0.6202, 0.0396], ["Si", 0.9748, 0.2673, 0.0002], ["Si", 0.2686, 0.9813, 0.0032], ["Si", 0.9915, 0.7709, 0.0037], ["Si", 0.2657, 0.4647, 0.9925], ["Si", 0.483, 0.2714, 0.0038], ["Si", 0.7825, 0.9763, 0.9998], ["Si", 0.4753, 0.7772, 0.0009], ["Si", 0.7682, 0.4712, 0.0028], ["O", 0.405, 0.6583, 0.6626], ["Ge", 0.8022, 0.0594, 0.9048], ["O", 0.6759, 0.0292, 0.7002], ["O", 0.1882, 0.4803, 0.951], ["Ge", 0.5453, 0.8918, 0.4991], ["O", 0.3808, 0.367, 0.9851], ["Ge", 0.6741, 0.4967, 0.9126], ["O", 0.6975, 0.8466, 0.4924], ["O", 0.1287, 0.8162, 0.8762], ["Ge", 0.8157, 0.9567, 0.4909], ["O", 0.8688, 0.368, 0.9875], ["Ge", 0.2787, 0.2294, 0.718], ["O", 0.8997, 0.0368, 0.6544], ["O", 0.3831, 0.8552, 0.4158], ["O", 0.7695, 0.7828, 0.5829], ["O", 0.7188, 0.2307, 0.4524], ["Ge", 0.2482, 0.4658, 0.5558], ["O", 0.0107, 0.8765, 0.6001], ["O", 0.1681, 0.1421, 0.8867], ["Ge", 0.2234, 0.6153, 0.8011], ["O", 0.5682, 0.3806, 0.9029], ["Ge", 0.3427, 0.0783, 0.7896], ["O", 0.8785, 0.8633, 0.9913], ["O", 0.093, 0.4018, 0.5611], ["O", 0.437, 0.5312, 0.4593], ["Ge", 0.9275, 0.5661, 0.8767], ["Ge", 0.9171, 0.8098, 0.5624], ["Ge", 0.9452, 0.5496, 0.7792], ["O", 0.1031, 0.5232, 0.7824], ["Ge", 0.9585, 0.1148, 0.8291], ["O", 0.9432, 0.8254, 0.8139], ["O", 0.5622, 0.2071, 0.9675], ["Ge", 0.8676, 0.814, 0.7672], ["Ge", 0.4913, 0.6351, 0.7726], ["O", 0.8885, 0.4226, 0.7519], ["Ge", 0.9787, 0.5018, 0.6054], ["O", 0.4822, 0.0507, 0.7627], ["O", 0.9054, 0.9178, 0.7287], ["O", 0.4005, 0.1285, 0.5149], ["O", 0.3918, 0.914, 0.6474], ["O", 0.2966, 0.3737, 0.8839], ["Ge", 0.236, 0.5172, 0.8978], ["O", 0.2834, 0.0529, 0.4465], ["O", 0.5605, 0.6998, 0.7291], ["O", 0.5605, 0.4869, 0.7763], ["O", 0.9886, 0.1517, 0.5882], ["O", 0.8777, 0.57, 0.826], ["Ge", 0.0183, 0.808, 0.915], ["O", 0.1788, 0.5335, 0.6796], ["O", 0.5397, 0.7412, 0.9582], ["Ge", 0.1219, 0.3826, 0.6753], ["Ge", 0.7263, 0.9507, 0.8264], ["Ge", 0.9063, 0.6223, 0.4869], ["O", 0.4353, 0.8303, 0.8868], ["O", 0.543, 0.4617, 0.69], ["O", 0.6073, 0.6239, 0.8888], ["O", 0.6846, 0.1598, 0.8899], ["O", 0.1666, 0.0464, 0.6453], ["Ge", 0.7663, 0.2317, 0.5025], ["Ge", 0.5477, 0.621, 0.6834], ["O", 0.2678, 0.6009, 0.5281], ["Ge", 0.2879, 0.2358, 0.505], ["O", 0.6715, 0.3241, 0.5323], ["Ge", 0.3289, 0.0617, 0.6437], ["O", 0.8894, 0.9874, 0.4456], ["O", 0.6622, 0.6674, 0.6498], ["O", 0.9321, 0.918, 0.5243], ["O", 0.9896, 0.9677, 0.9241], ["Ge", 0.9655, 0.2835, 0.7528], ["O", 0.1759, 0.7692, 0.7924], ["O", 0.5714, 0.9824, 0.8341], ["O", 0.0876, 0.0206, 0.8189], ["O", 0.2847, 0.5923, 0.8483], ["O", 0.2358, 0.703, 0.4528], ["O", 0.4954, 0.7493, 0.5882], ["O", 0.6905, 0.5238, 0.9644], ["O", 0.7847, 0.9251, 0.8753], ["O", 0.3541, 0.6051, 0.9229], ["O", 0.6322, 0.556, 0.5707], ["O", 0.5072, 0.7316, 0.8134], ["O", 0.7208, 0.8431, 0.7865], ["O", 0.0802, 0.1382, 0.4267], ["O", 0.3371, 0.6031, 0.7631], ["Ge", 0.4602, 0.8675, 0.8369], ["O", 0.3304, 0.2038, 0.8214], ["Ge", 0.3514, 0.6462, 0.4847], ["O", 0.2133, 0.0378, 0.9615], ["O", 0.2628, 0.2852, 0.4557], ["Ge", 0.3604, 0.8178, 0.6054], ["O", 0.4077, 0.1297, 0.6884], ["O", 0.2459, 0.2786, 0.6678], ["O", 0.6317, 0.6299, 0.4266], ["O", 0.3032, 0.9226, 0.5689], ["O", 0.5437, 0.9628, 0.547], ["O", 0.0145, 0.5413, 0.4575], ["O", 0.0787, 0.5241, 0.8803], ["Ge", 0.0964, 0.0926, 0.9307], ["O", 0.882, 0.1818, 0.7239], ["Ge", 0.5618, 0.225, 0.915], ["O", 0.9219, 0.2732, 0.5112], ["O", 0.37, 0.3344, 0.7435], ["Ge", 0.8399, 0.0414, 0.7031], ["O", 0.0671, 0.7448, 0.9608], ["O", 0.0026, 0.247, 0.8024], ["O", 0.8188, 0.0696, 0.8059], ["O", 0.3951, 0.1364, 0.602], ["Ge", 0.0965, 0.8611, 0.8262], ["O", 0.3687, 0.8781, 0.9895], ["O", 0.8996, 0.7112, 0.8991], ["Ge", 0.303, 0.2212, 0.8739], ["O", 0.8767, 0.3784, 0.4218], ["O", 0.2324, 0.7219, 0.6134], ["O", 0.7597, 0.0372, 0.9551], ["O", 0.5214, 0.9943, 0.4588], ["O", 0.0182, 0.2058, 0.9572], ["O", 0.7868, 0.5246, 0.5012], ["O", 0.4504, 0.763, 0.5005], ["Ge", 0.4091, 0.0424, 0.5585], ["Ge", 0.6427, 0.6937, 0.5976], ["Ge", 0.7403, 0.4618, 0.5476], ["Ge", 0.0318, 0.2477, 0.5484], ["O", 0.9251, 0.1441, 0.8802], ["O", 0.3419, 0.3601, 0.533], ["O", 0.822, 0.4611, 0.8962], ["O", 0.9998, 0.3744, 0.6433], ["O", 0.2928, 0.4744, 0.6065], ["O", 0.8471, 0.73, 0.4518], ["O", 0.1068, 0.3125, 0.725], ["O", 0.8535, 0.4206, 0.5823], ["O", 0.9627, 0.676, 0.5345], ["O", 0.8959, 0.6691, 0.7472], ["O", 0.4276, 0.154, 0.8982], ["O", 0.2363, 0.1073, 0.7495], ["O", 0.1567, 0.1722, 0.5273], ["O", 0.6106, 0.2555, 0.7312], ["Ge", 0.2743, 0.5929, 0.6418], ["Ge", 0.4794, 0.6952, 0.9116], ["Ge", 0.0223, 0.0271, 0.6203], ["O", 0.328, 0.9419, 0.8175], ["Ge", 0.5515, 0.1106, 0.72], ["Ge", 0.5215, 0.3878, 0.7367], ["O", 0.7471, 0.08, 0.516]]}, "definitions": "The barrier for holes is the channel's valence edge less the insulator's, and that for electrons is the insulator's conduction edge less the channel's. By our own rule, the glass's valence edge passes over one filled level for every 20 anions, which in oxides usually puts it 0.2 to 0.7 eV under the highest, and with nitrogen can put it further. Its conduction edge passes over up to as many empty levels that are spread over fewer than ten atoms.", "notes_on_the_results": {"why_null": "Most of this design's stacks have no gap, so charge can cross their interfaces and pin the line-up. The mean barriers are left null, as are those of each stack with no gap."}, "run_times": ["r²SCAN and HSE06 on the channel's crystal in our DFT code (8 atoms): 26 s on 16 vCPUs (Intel Xeon).", "melt, quench and vibrations of the glass with PET-MAD, 6 runs (114 atoms): 2,234 to 2,953 s each on 4 vCPUs (AMD EPYC).", "r²SCAN relaxation of the glass in our DFT code, 6 runs (114 atoms): 148 to 634 s each on 16 vCPUs (AMD EPYC, Intel Xeon).", "levels of the glass in our DFT code, once with HSE06 and twice with dielectric-dependent PBE0, 6 runs (114 atoms): 408 to 4,064 s each on 16 vCPUs (AMD EPYC, Intel Xeon).", "melt and quench of the insulator on the channel with PET-MAD, 10 runs (230 atoms): 633 to 1,561 s each on 16 vCPUs (AMD EPYC, Intel Xeon).", "r²SCAN relaxation of the stack in our DFT code, 10 runs (230 atoms): 151 to 324 s each on 16 vCPUs (AMD EPYC)."]}